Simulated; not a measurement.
{"formula": "SrNbV2O8", "space_group": "P-3m1", "property": "magnetic ground state among collinear orders", "method": {"name": "r²SCAN+U (U = 1 eV on V)", "program": "dft", "known_error": "On oxides and halides with a U in our tests, it told rightly whether a magnet has a net moment or is an antiferromagnet in 158 of 184, missed measured ordered moments by 0.3 μB on average, and gave an order to 10 of 11 that really have none. Its competing phases and elements may have used any of our builds. Put on one zero, their energies agreed within 0.13 meV per atom in nine of ten, but about one magnetic run in fifty ended in another state."}, "notes": ["The moments are spins alone, and a site's is that within a sphere whose radius is about 0.4 of its atom's shortest bond.", "The polarisation is averaged over about 0.1 eV."], "caution": "Some of these results are doubtful; see the notes after them.", "structure": {"cell": {"a": 5.565, "c": 6.794}, "sites": [["Sr", "1a", 0, 0, 0], ["Nb", "1b", 0, 0, 0.5], ["V", "2d", "1/3", "2/3", 0.2338], ["O", "2d", "1/3", "2/3", 0.9923], ["O", "6i", 0.1612, 0.8388, 0.318]], "relaxed_in": "r²SCAN+U (U = 1 eV on V)", "starting_structure": "a calculated one from the Alexandria database"}, "values": {"magnetic_order": "ferromagnetic", "kind_of_order_is_decided_in_this_method": false, "net_moment_μB_per_formula_unit": 1.0, "magnetisation_T": 0.064, "site_moments_μB": {"Nb": 0.21, "V": 0.26}, "spin_polarisation_at_fermi_level_percent": 100, "whole_band_gap_of_the_insulating_spin_eV": 3.44, "list_of_orders": [{"order": "spins opposed in none of the Nb–V pairs at 3.69 Å and all of the V–V pairs at 4.52 Å", "energy_meV_per_magnetic_atom": -0.2}, {"order": "parallel spins", "energy_meV_per_magnetic_atom": 0}, {"order": "spins opposed in 1/3 of the Nb–V pairs at 3.69 Å and 1/3 of the V–V pairs at 4.52 Å (0.1 μB on Nb)", "energy_meV_per_magnetic_atom": 20}]}, "ground_state": {"method": "r²SCAN+U", "program": "dft", "energy_above_hull_meV_per_atom": 91}, "notes_on_the_results": {"notes": ["By their coarse meshes of k-points, the list's energies can be several meV off.", "The magnetic order is undecided, since the lowest states are too close to rank with confidence. One of them has opposed spins and no net moment, and the values are for another. The pairs that O bridges at over 140° are Nb–O–V at 3.69 Å (161°).", "This is the lowest state found from 11 collinear starts. The list's distances and energies, per Nb or V atom, are from rougher runs with fewer k-points, on the structure relaxed from parallel spins. With the full k-points, and relaxed only where that promised a gain, the best other state lies within 0.1 meV per Nb or V atom of it. The list leaves out further states, from +20 up.", "The Nb and V ions lie on a symmetry axis and, by a rough count from the net moment, may have their d level partly filled, and no run started from a Jahn–Teller distortion that alternates from ion to ion. So r²SCAN+U could have missed a gap that needs such a distortion, or an order of the orbitals or charges.", "The electrons with a U may settle in several states, and this is the lowest that a search found in this cell.", "The ground state's Fermi level lies about 0.6 eV above a gap of about 2.5 eV, with 1 electron between them for every 12 atoms. It is a half-metal, with its gap in the minority spin.", "The crystal comes out as a metal with its U, which suits insulators: a U favours moments, and an order of charges or orbitals that would open a gap can be missed."]}}